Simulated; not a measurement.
{"formula": "LiReCl6", "space_group": "C2/m", "property": "band gap", "method": {"name": "HSE06, without phonons or spin–orbit coupling", "program": "dft", "known_error": "In our one test on a magnet of a 4d or 5d metal HSE06's gap was about 2 eV wider than the measured one, and in 44 magnetic insulators of 3d metals it missed by 0.7 eV on average."}, "notes": ["Whether the gap is direct is judged in the zone of the magnetic cell, which is twice as large as the crystal's primitive cell and folds its bands.", "HSE06 with spin–orbit coupling isn't set up here for magnets.", "Spin–orbit coupling, which is left out, may change this gap.", "The remaining notes are on the crystal's structure and ground state.", "The ground state's two gaps alone don't show whether spin–orbit coupling has inverted the bands.", "The magnetic orders were compared without spin–orbit coupling, which is strong on Re, and can change which is lowest.", "r²SCAN+rVV10 can choose the wrong magnetic order, or give one to a crystal that really has none."], "structure": {"cell": {"a": 6.04, "b": 10.469, "c": 6.025, "beta": 90.42}, "sites": [["Li", "2a", 0, 0, 0], ["Re", "2c", 0, 0, 0.5], ["Cl", "4i", 0.3071, 0, 0.2637], ["Cl", "8j", 0.1611, 0.1547, 0.7208]], "relaxed_in": "r²SCAN+rVV10", "starting_structure": "a calculated one from the Alexandria database"}, "values": {"band_gap_eV": 1.01, "gap_type": "direct", "least_direct_gap_eV": 1.01, "band_gap_with_spin_orbit_eV": null}, "ground_state": {"method": "r²SCAN+rVV10", "program": "dft", "energy_above_hull_meV_per_atom": 27, "band_gap_eV": 0.08, "band_gap_with_spin_orbit_eV": 0.16, "magnetic_order": "antiferromagnetic"}, "run_times": {"this_property": ["HSE06 single point with band energies (16 atoms, 24 k-points, bands at 3 k-points, spin-polarised): 83 s on 16 vCPUs (Intel Xeon)."]}}